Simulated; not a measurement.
{"formula": "Gd3Fe5O12", "space_group": "Ia-3d", "property": "refractive index and optical absorption", "method": {"name": "r²SCAN+U by independent particles, moved to HSE06's gap, without excitons, local fields, phonons or spin–orbit coupling", "program": "dft", "known_error": "We have no test on magnets, and in our tests on 54 other crystals with direct gaps over 1.2 eV, it missed the refractive index measured below the gap by 3% on average."}, "notes": ["In a magnet one shift for all transitions is crude, and those within an ion's own shell, which colour many such crystals, are missing. r²SCAN+U misplaces the f levels of Gd, so the transitions from or to them are unreliable.", "The onsets share the error of HSE06's gap. In our tests on 44 magnetic insulators of 3d metals, HSE06 missed the measured gap, mostly an edge of absorption, by 0.7 eV on average, and was usually too wide.", "The remaining notes are on the crystal's structure and ground state.", "In our tests on oxides, the gap in r²SCAN with a U missed measured ones by 0.5 eV on average, and was about as often too wide as too narrow.", "r²SCAN+U can choose the wrong magnetic order, or give one to a crystal that really has none."], "structure": {"cell": {"a": 12.48}, "sites": [["Gd", "24c", 0.125, 0, 0.25], ["Fe", "16a", 0, 0, 0], ["Fe", "24d", 0.375, 0, 0.25], ["O", "96h", 0.0278, 0.0556, 0.65]], "relaxed_in": "r²SCAN+U (U = 2.5 eV on Fe)", "starting_structure": "a measured one from the Crystallography Open Database"}, "values": {"refractive_index_at_long_wavelengths": 2.13, "electronic_permittivity": 4.52, "refractive_index_at_589_nm": 2.2, "abbe_number": 20, "onset_of_direct_absorption_at_1_per_μm_eV": 3.89, "onset_above_band_gap_eV": 0.72, "onset_of_direct_absorption_at_10_per_μm_eV": 4.15, "direct_absorption_at_589_nm_per_μm": 0, "efficiency_of_an_ideal_solar_cell_0.5_μm_thick_by_direct_absorption_percent": 0.3}, "ground_state": {"method": "r²SCAN+U", "program": "dft", "energy_above_hull_meV_per_atom": 0, "magnetic_order": "ferrimagnetic"}, "notes_on_the_results": {"notes": ["Every transition is moved up by 1.01 eV, which makes the least direct gap 3.23 eV, as in HSE06. The band gap in HSE06 is 3.17 eV, and without a phonon or the flip of a spin nothing is absorbed between the two.", "The transition across r²SCAN+U's least direct gap, at Γ, is forbidden or nearly so: its Kane energy 2|p|²/m is under 0.01 eV. The first transition at that point whose mean Kane energy is 1 eV or more lies 0.95 eV higher.", "Direct absorption that is under 1 per μm, but can still matter in a thick piece, begins at the least direct gap of 3.23 eV.", "Up to 10 eV, the mean ε₂, smoothed by 0.1 eV, has peaks of 4.9 at 5.2 eV and 3.8 at 9.5 eV.", "Sunlight (AM1.5G) offers 1.1 mA/cm² above the band gap of 3.17 eV, of which a film 500 nm thick on a mirror, with no reflection at its front, absorbs 0.1 by direct transitions. With only the radiative loss of a perfect absorber with that gap, a film's efficiency would be 0.3%."]}, "run_times": {"this_property": ["HSE06 single point (80 atoms, 2×2×2 k-mesh, spin-polarised): 52 s on 32 vCPUs (AMD EPYC).", "r²SCAN+U single point with independent-particle optics (80 atoms, 4×4×4 k-mesh, 905 bands, k·p interpolation between the k-points, spin-polarised): 8.3 min on 16 vCPUs (Intel Xeon).", "r²SCAN+U single point with independent-particle optics (80 atoms, 4×4×4 k-mesh, 1 k-point for the optics, 352 empty bands, spin-polarised): 7.7 min on 16 vCPUs (Intel Xeon).", "Together these used 4.7 vCPU-hours."]}}